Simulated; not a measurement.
{"formula": "Ni", "space_group": "P6_3/mmc", "property": "magnetocrystalline anisotropy and orbital moments", "method": {"name": "r²SCAN with spin–orbit coupling, in the projected form, by second variation, summed by tetrahedra", "program": "dft", "known_error": "On 20 ferromagnetic metals in our tests, given their measured structures and orders, it had the measured easy direction for 16 and the anisotropy constant within a factor of two for 10, but another order can reverse its sign. r²SCAN has no unique form for spins that can tilt. On 60 random magnets with small cells, in the DFT code but with smearing, older PAW data and coarser k-meshes, the spin–orbit part in its multicollinear form, which we trust less, differed from the projected form's by a median of 21%, and had the other sign for 6. In the projected form, second variation came within 10% of self-consistent runs for 56 of the 58 of those that had both."}, "notes": ["The anisotropy is for 0 K, and includes the dipolar energy. We haven't tested the orbital moments against measurements.", "An element's sites are numbered as they come in the structure.", "The remaining notes are on the crystal's structure and ground state.", "A crystal with this formula and space group has been made, but this one began from another, predicted structure, and needn't have the same arrangement of atoms.", "r²SCAN can give a metal moments that are too large, or that the real one lacks, and can choose the wrong order."], "caution": "Some of these results are doubtful; see the notes after them.", "values": {"anisotropy_constant_MJ_per_m3": -0.046, "anisotropy_energy_meV_per_magnetic_atom": -0.003, "easy_plane_at_right_angles_to": "c", "direction_is_clear_of_the_k_point_error": false, "spin_magnetisation_T": 0.77, "orbital_moments_μB": {"spins along c": {"Ni1": 0.053, "Ni2": 0.044}, "spins along a": {"Ni1": 0.053, "Ni2": 0.045}}}, "measured": ["Measured on Ni (Fm-3m): magnetic anisotropy constant -0.0045 MJ/m³ (298 K).", "Measured on Ni (Fm-3m): magnetic anisotropy constant -0.0048 MJ/m³ (298 K).", "Measured on Ni (fcc, Fm-3m): magnetic anisotropy constant -0.005 MJ/m³ (298 K, K1).", "Measured on Ni (Fm-3m): saturation magnetisation 0.64 T.", "Measured on Ni (fcc, Fm-3m): saturation magnetisation 0.641 T (0 K, bulk).", "Measured on Ni (fcc, Fm-3m): saturation magnetisation 0.6083 T (288 K, from measured specific magnetization and density)."], "structure": {"cell": {"a": 2.458, "c": 8.069}, "sites": [["Ni", "2a", 0, 0, 0], ["Ni", "2c", "1/3", "2/3", 0.25]], "relaxed_in": "r²SCAN", "starting_structure": "a calculated one from the Alexandria database"}, "ground_state": {"method": "r²SCAN", "program": "dft", "energy_above_hull_meV_per_atom": 17, "magnetic_order": "ferromagnetic"}, "notes_on_the_results": {"notes": ["Spin–orbit coupling is added to the collinear state by second variation. In r²SCAN the spin moments within atomic spheres are Ni1 0.81, Ni2 0.73 μB.", "The spins come out lying in the plane at right angles to c. Along c they cost 0.0030 meV per magnetic atom more, so K = −0.046 MJ/m³, to within about 0.076 from the k-points and how they are summed. K is too near its error, so which direction is easier isn't settled.", "In meV per magnetic atom, the energy along a less that along c is made of −0.0129 from spin–orbit coupling in second variation with smearing, +0.0099 from removing the smearing and −0.0001 from the dipolar fields between the atoms (without a sample's shape). Half the change in each element's spin–orbit energy is Ni −0.0123. That would add up to the first part if second order were exact.", "Orbital moments are means over a site's atoms, projected on orthogonalised (Löwdin) atomic orbitals, in second variation, and positive where parallel to the atom's spin.", "The anisotropy field 2|K|/M would be 0.150 T, but no field, magnetic hardness or energy product is given as a value, since K's sign isn't settled.", "The dipolar part is summed over the spin density of the run without spin–orbit coupling. It leaves out each atom's field on itself, taking an atom to be all the points that lie nearest to it.", "In its projected form, r²SCAN sees the spin density only along the direction that is being tested, so a tilt of the spins away from that direction has no exchange field.", "The finest k-mesh has 30,375 points. The directions' energies are summed on it by tetrahedra, which have no smearing but converge more slowly with the k-mesh. The density, the spin and orbital moments and the elements' shares have a Gaussian smearing of 0.1 eV. The PAW data and the cutoff, of 528 eV, are the defaults of the DFT code.", "The remaining notes are on the crystal's structure and ground state.", "Another structure of this formula, a measured one (COD 9013024) in space group Fm-3m, lies 17 meV per atom below the crystal."]}, "run_times": {"this_property": ["r²SCAN single point (4 atoms, 1,125 k-points, spin-polarised): 8 s on 4 vCPUs (Intel Xeon).", "NumPy and SciPy, dipolar sum over the spin density: 1 s on 4 vCPUs (Intel Xeon).", "r²SCAN single point with force-theorem magnetic anisotropy, continued from the converged state, 2 runs (4 atoms, 1,125 k-points, spin-polarised): 47 s (9,000-point k-mesh for the non-self-consistent bands) and 1.9 min (30,375-point k-mesh for the non-self-consistent bands) on 4 vCPUs (Intel Xeon).", "Together these used 11 vCPU-minutes."]}}